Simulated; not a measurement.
{"formula": "PdPtF6", "space_group": "P2_1/c", "property": "lattice thermal conductivity", "of": {"temperature_K": 600}, "method": {"name": "the phonons' Boltzmann equation with three-phonon, four-phonon and isotope scattering but none by spins, and wave-like tunnelling between branches, on forces from r²SCAN", "program": "The DFT code, phono3py 4.13 and FourPhonon 1.3, with our own scripts for the force constants", "known_error": "In our tests near 300 K, some in PBEsol, crystals that were too anharmonic for this method or had imaginary modes came out at 0.3 to 4 times the measured value."}, "notes": ["Pd and Pt are ordered here on sites with like surroundings, over which a real sample may mix them at random. The conductivity is the ordered model's. Scattering by disorder is left out, so the disordered alloy's may be several times lower, above all where it mixes unlike masses.", "The forces are those of the ferromagnetic state that was calculated, at 0 K. Heat that the spins carry is left out, and so is their scattering of phonons. That scattering would lower the lattice's part, above all where the spins are disordered. In our test at 300 K, MnF₂, MnO and MnTe, and NiO and Fe₂O₃ with a U, came out at 0.7 to 1.4 times their measured conductivities, but Cr₂O₃ at 3.4 times.", "An element's sites are numbered in the order in which the structure lists them.", "Wavevectors q are in the reciprocal axes of the conventional cell.", "The values leave out spin–orbit coupling.", "The remaining notes are on the crystal's structure and ground state.", "r²SCAN can choose the wrong magnetic order, or give one to a crystal that really has none."], "caution": "Some of these results are doubtful; see the notes after them.", "structure": {"cell": {"a": 5.101, "b": 5.581, "c": 9.1, "beta": 123.21}, "sites": [["Pd", "2a", 0, 0, 0], ["Pt", "2d", 0.5, 0, 0.5], ["F", "4e", 0.1112, 0.165, 0.4284], ["F", "4e", 0.2836, 0.6931, 0.4306], ["F", "4e", 0.4106, 0.0458, 0.2642]], "relaxed_in": "r²SCAN", "starting_structure": "a calculated one from the Alexandria database"}, "values": {"conductivity_W_per_m_K": null}, "ground_state": {"method": "r²SCAN", "program": "dft", "energy_above_hull_meV_per_atom": 11, "magnetic_order": "ferromagnetic"}, "notes_on_the_results": {"notes": ["The conductivity isn't settled, since at 600 K the calculated widths of its phonons are on average 8.1% of their frequencies, and we trust this perturbation theory only up to 8%. The fitted force constants give no imaginary phonon.", "The solution itself came to 3.53 W/(m K), as a mean over directions. That and the figures below may be far off, and count as no values. In our tests, crystals that were too anharmonic mostly came out at 0.4 to 0.9 times their measured conductivities, but CuI at 4 times. The force constants were fitted to the forces in 86 randomly displaced supercells, with Born charges found by perturbation theory with PBEsol+U, on the crystal as relaxed in that, with a U of 3.5 eV on Pd.", "By direction, the solution came to 3.20 W/(m K) along a, 3.70 along b and 3.37 along c, and its principal values are 3.13, 3.70 and 3.75. The lowest lies 19° from a.", "The heat capacity is 2.90 MJ/(m³ K). In displacements as large as classical thermal motion's, the cubic forces are 24% of the harmonic ones. The strongest bonds set that figure, which says little of a loosely held atom. Over all the modes, most of which carry little heat, the phonons' widths are on average 8.1% of their frequencies. Four-phonon collisions make 25% of the scattering of those that carry the heat.", "Half of the heat is carried by phonons below 47 cm⁻¹, and nine tenths below 93, in a spectrum that reaches 607 and whose widest gap runs from 360 to 545. Half is carried by free paths of over 14 nm, in modes that hold 1.8% of the heat capacity. Half is carried by phonons that are faster than 2.7 km/s, and half by those that live longer than 5.0 ps. These medians follow whichever modes still carry the heat, so more scattering can raise them.", "By frequency, in steps of 20 cm⁻¹ from zero, the shares of the heat are 8, 33, 26, 18, 6, 2, 2 and 2%, with 3% above 160. By branch, counted from the lowest at each wavevector, the first 6 carry 27, 28, 17, 8, 7 and 3%, and the other 42 together 10%.", "These are the 8 modes with the largest shares of the heat on this mesh of 495 wavevectors, each with its number of equivalent wavevectors, its frequency, speed and lifetime, and their joint share: branch 2 at q = (1/11, 1/9, −1/5), ×4, 21 cm⁻¹, 3.8 km/s, 17 ps, 2.0%; branch 2 at q = (1/11, 1/9, 0), ×4, 22 cm⁻¹, 3.9 km/s, 16 ps, 1.9%; branch 3 at q = (1/11, 0, 0), ×2, 22 cm⁻¹, 4.0 km/s, 20 ps, 1.5%; branch 2 at q = (0, 1/9, 1/5), ×4, 26 cm⁻¹, 3.7 km/s, 12 ps, 1.4%; branch 1 at q = (0, 1/9, 1/5), ×4, 22 cm⁻¹, 3.4 km/s, 14 ps, 1.3%; branch 3 at q = (1/11, 0, −1/5), ×2, 20 cm⁻¹, 2.9 km/s, 22 ps, 1.0%; branch 1 at q = (1/11, 2/9, 0), ×4, 26 cm⁻¹, 3.5 km/s, 12 ps, 0.9%; branch 1 at q = (1/11, 1/9, 0), ×4, 13 cm⁻¹, 1.9 km/s, 32 ps, 0.9%. The modes nearest Γ also stand for the longer waves that the mesh misses, so their shares, and those of the lowest frequencies, depend on the mesh. The four-phonon rates are sampled at random, so the lifetime and share of a mode that is scattered mostly that way can be far off.", "It would be 31% higher without four-phonon scattering, the same with one isotope of each element, and 1% lower by relaxation times, which treat every collision as resisting the flow. Tunnelling between modes gives 15% of it, or 0.53 W/(m K), which is left out of the shares of the heat above. Our own correction for the longest sound waves, which phono3py's mesh samples poorly, gives 7% of the conductivity. In grains of 100 nm, whose walls scatter every phonon, it is 3.01 W/(m K), or 85% as much. That includes 0.53 W/(m K) of tunnelling, which was calculated again with the walls' scattering added to the modes' widths. Of the heat in those grains, tunnelling aside, half is carried below 52 cm⁻¹ and nine tenths below 107, and the lowest three branches carry 68%. With tunnelling, the conductivity within such a grain is 2.77 W/(m K) along a, 3.22 along b and 2.82 along c. Tunnelling isn't calculated again for the mean values without four-phonon scattering and with one isotope of each element, but is held at 0.53 W/(m K).", "By the fitted force constants, the lowest optical mode at Γ is 50 cm⁻¹, moving the atoms mostly along b, with 51% of its kinetic energy on Pt, 25% on F (11% on F2 and 10% on F1) and 25% on Pd; and the lowest mode of the waves that double the cell, at q = (0, 0, 1/2), is 22 cm⁻¹, moving the atoms mostly along b, with 46% of its kinetic energy on Pt, 29% on F (11% on F3) and 24% on Pd. Under 40 cm⁻¹ the fit can be off by tens of cm⁻¹, and can hide a weak instability. A mode can be low because its atoms are heavy, so these shares needn't show which atom is held most loosely.", "At 600 K its phonons are strongly damped. Heat then also shifts their frequencies, which is left out, and can change the value by a third or more.", "A separate calculation of its harmonic spectrum, by frozen waves, found no imaginary mode at its own wavevectors.", "The remaining notes are on the crystal's structure and ground state.", "The crystal lies 11 meV per atom above another structure of this formula, a measured one (COD 1538920) in space group R-3.", "Without a U, the gap in r²SCAN of a compound with moments on an open d shell can be several times too narrow."]}, "run_times": {"this_property": ["Drawing of randomly displaced supercells: 2 s on 4 vCPUs (AMD EPYC).", "r²SCAN single point, 90 runs (spin-polarised): from 12 s (48 atoms, 12 k-points) to 77 s (80 atoms, 18 k-points) on 16 vCPUs (AMD EPYC), summing to 44 min.", "PBEsol+U single point (16 atoms, 54 k-points, spin-polarised): 13 s on 4 vCPUs (AMD EPYC).", "PBEsol+U single point (16 atoms, 200 k-points, spin-polarised): 15 s on 16 vCPUs (AMD EPYC).", "PBEsol+U relaxation (16 atoms, 54 k-points, spin-polarised, 5 steps): 10 s on 16 vCPUs (AMD EPYC).", "PBEsol+U single point with band energies, 2 runs (16 atoms, 200 k-points, spin-polarised): 14 s (bands at 21 k-points) and 22 s (bands at 115 k-points) on 16 vCPUs (AMD EPYC).", "PBEsol+U DFPT permittivity and Born charges with their ground state (16 atoms, 96 k-points, further k-points of its own for the field's response, spin-polarised): 70 s on 16 vCPUs (AMD EPYC).", "phono3py and FourPhonon, phonon Boltzmann transport with three-phonon scattering and randomly sampled four-phonon processes, after a fit of force constants to given forces (16 atoms, 495 three-phonon q-points): 7.5 min on 16 vCPUs (AMD EPYC).", "Together these used 14 vCPU-hours."]}}